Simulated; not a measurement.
{"formula": "Mg3Ta2O8", "space_group": "Cmce", "property": "large polarons", "method": {"name": "r²SCAN, by Fröhlich's model and Feynman's solution of it, from the band masses, the Born charges and the vibrations at Γ", "program": "dft", "known_error": "In our tests on six simple semiconductors and halides, the electrons' coupling lay within 20% of the value that follows from measurements in five (listed by Devreese, arXiv:cond-mat/0004497) and was half of it in CuCl (whose measured phonon we took from memory), and holes, edges of d or f bands and compounds of Pb, Bi or Po weren't tested."}, "notes": ["Spin–orbit coupling is left out. Where an edge is made of the levels of Ta, other than s levels, it can change that carrier's mass severalfold, and the other values change with the mass.", "Masses are in electron masses, at the polar phonons' energy from each band edge, and α is the Fröhlich coupling. The model leaves out short-range forces, which can trap a carrier whatever its α.", "Here k is in the reciprocal vectors of the cell that is given.", "The remaining notes are on the crystal's structure and ground state.", "In a wide-gap oxide of Ti, V, Nb, Ta, Mo or W, the gap in r²SCAN is typically 0 to 15% below the measured edge of absorption, by our tests."], "caution": "The crystal's structure or ground state is in some doubt; see the notes after the results.", "values": {"electron_frohlich_coupling": 1.67, "electron_polaron_binding_meV": 135, "electron_polaron_mass_m_e": 0.69, "hole_frohlich_coupling": null, "hole_polaron_binding_meV": null, "hole_polaron_mass_m_e": null, "mean_longitudinal_polar_phonon_meV": 79}, "structure": {"cell": {"a": 6.126, "b": 11.873, "c": 8.571}, "sites": [["Mg", "4a", 0, 0, 0], ["Mg", "8e", 0.25, 0.1309, 0.25], ["Ta", "8f", 0, 0.1246, 0.6175], ["O", "8f", 0, 0.0003, 0.2428], ["O", "8f", 0, 0.2431, 0.232], ["O", "16g", 0.2421, 0.116, 0.4913]], "relaxed_in": "r²SCAN", "starting_structure": "a guess, made by putting other elements into another crystal's structure, and relaxing or resizing it with learned potentials"}, "ground_state": {"method": "r²SCAN", "program": "dft", "energy_above_hull_meV_per_atom": 77, "magnetic_order": "none"}, "notes_on_the_results": {"notes": ["ε∞ is 3.29 and ε₀ is 7.80, and 1/ε∞ − 1/ε₀, as a mean over directions, is 0.176. The longitudinal polar modes that screen most lie between 56 and 109 meV.", "Electrons, at Γ: the conductivity mass is 0.50, and α uses ⟨√m⟩² = 0.51. Summed over the polar modes, α is 1.67, and with a mean phonon of 79 meV the length √(ħ/2mω) is 9.8 Å. The polaron is bound by 135 meV, and its mass is 0.69.", "Holes, at Γ: the conductivity mass is 5.8, and α uses ⟨√m⟩² = 8.3. Summed over the polar modes, α is 6.76, and with a mean phonon of 79 meV the length √(ħ/2mω) is 2.4 Å. The polaron is bound by 613 meV, and its mass is 65. By direction and band, the masses run from about 5.6 to 32 or more, so one mass stands for them only roughly. The polaron's binding and mass are unsure, since so strongly coupled a carrier may well trap itself and hop, which a large polaron's model doesn't describe. None of these numbers for the holes counts as a value, since their band is so far from a parabola that the fitted conductivity mass may be far too light, and since in r²SCAN another valley at the zone-boundary point k = (0, 1, 0), or a flat stretch of the band, lies within 0.05 eV of their edge, and the model leaves that out.", "The remaining notes are on the crystal's structure and ground state.", "Another structure of this formula, one built by analogy with a form of Zn₃Ta₂O₈, in space group C2/c, lies 20 meV per atom below the crystal."]}, "run_times": {"this_property": ["r²SCAN DFPT Γ-point phonons, permittivity and Born charges with their ground state (26 atoms, 45 k-points, further k-points of its own for the field's response): 60 s on 16 vCPUs (AMD EPYC).", "r²SCAN single point with band energies (26 atoms, 45 k-points, bands at 56 k-points): 13 s on 16 vCPUs (AMD EPYC).", "r²SCAN single point with band energies, 3 runs (26 atoms, 45 k-points, bands at 4 k-points): 12 to 14 s each on 4 vCPUs (AMD EPYC), summing to 40 s.", "Together these used 22 vCPU-minutes."]}}